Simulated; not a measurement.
{"formula": "CaMoF6", "space_group": "C2/m", "property": "Bader charges", "method": {"name": "r²SCAN+U (U = 2.7 eV on Mo), with Bader's analysis of the density", "program": "our DFT code", "known_error": "In our tests on over 100 crystals, our DFT code's and VASP's mean charges of an element differed by 0.01 e in the median, and by about 0.3 e at most, in perchlorates, where our DFT code's match a calculation with all the electrons."}, "notes": ["A Bader charge is not an oxidation state: in a salt it's usually smaller, and in an alloy it also counts how the atoms share the space.", "Our own script averages the atoms' charges, and gives any maximum of the density on a bond between two like atoms of a non-metal or metalloid to those atoms.", "The remaining notes are on the crystal's structure and ground state.", "The gap in r²SCAN+U may be too narrow, but a U on Mo or W can also open a gap in a crystal that is really a metal.", "r²SCAN+U can choose the wrong magnetic order, or give one to a crystal that really has none."], "caution": "The crystal's structure or ground state is in some doubt; see the notes after the results.", "structure": {"cell": {"a": 10.122, "b": 5.947, "c": 5.811, "beta": 125.65}, "sites": [["Ca", "2a", 0, 0, 0], ["Mo", "2d", 0, 0.5, 0.5], ["F", "4i", 0.2636, 0, 0.3454], ["F", "8j", 0.0411, 0.2689, 0.7709]], "relaxed_in": "r²SCAN+U (U = 2.7 eV on Mo)", "starting_structure": "a calculated one from the Alexandria database"}, "values": {"mean_charges_e": {"Ca": 1.72, "Mo": 2.67, "F": -0.73}, "mean_basin_volumes_Å3": {"Ca": 12.0, "Mo": 10.5, "F": 17.2}}, "ground_state": {"method": "r²SCAN+U", "program": "our DFT code", "energy_above_hull_meV_per_atom": 0, "magnetic_order": "antiferromagnetic", "kind_of_order_is_decided_in_this_method": false}, "notes_on_the_results": {"notes": ["The basins leave out 12% of the cell, where the density is under 0.001 electrons per bohr³.", "The remaining notes are on the crystal's structure and ground state.", "The crystal's relaxation moved far from the starting structure.", "The magnetic order is undecided, since the lowest states are too close to rank with confidence.", "The gap depends on the order: in r²SCAN+U and on the same k-points, another state, with a net moment of 2.0 μB per formula unit, has a gap that is 0.10 eV narrower."]}, "run_times": {"this_property": ["Our DFT code, r²SCAN+U single point with Bader charges (16 atoms, 150 k-points, spin-polarised): 28 s on 16 vCPUs (AMD EPYC)."]}}